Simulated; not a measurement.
{"formula": "WPt2Cu", "space_group": "P4/mmm", "property": "relaxed structure and formation energy", "method": {"name": "r²SCAN", "program": "our DFT code", "known_error": "On alloys and other crystals with few anions or none in our tests, it missed measured formation enthalpies by 0.05 eV per atom and volumes by 1.5% on average. Its competing phases and elements may have used any of our builds. Put on one zero, their energies agreed within 0.13 meV per atom in nine of ten, but about one magnetic run in fifty ended in another state."}, "notes": ["A learned potential took the relaxation's first steps, and DFT finished it. No distortion of lower symmetry was looked for, except any that an order of spins or orbitals brings, so the crystal may be unstable against one.", "The values with spin–orbit coupling rest on a further run, with no atom moved. All the others leave it out. In our tests on six compounds, our DFT code and VASP differed by 0.01 eV per atom on average in the coupling's effect on the formation energy.", "The hull is built from a list of measured and predicted phases of these elements, in the same method. Most of those were relaxed by a learned potential and then loosely by DFT, which in a few left the potential's cell as it was.", "In our tests the cohesive energies of 22 transition metals missed by 0.4 eV per atom on average, and a compound carries its elements' errors in proportion.", "The states at the Fermi level are averaged over about 0.1 eV.", "The formation energy is relative to bcc W, fcc Pt and fcc Cu.", "Our list of phases has no other structure of this formula, so none was compared."], "structure": {"cell": {"a": 2.776, "c": 7.455}, "sites": [["W", "1a", 0, 0, 0], ["Pt", "2h", 0.5, 0.5, 0.2563], ["Cu", "1b", 0, 0, 0.5]], "relaxed_in": "r²SCAN", "before_relaxation": {"source": "a calculated one from the Alexandria database", "space_group": "P4/mmm", "cell": {"a": 2.811, "c": 7.492}, "sites": [["W", "1a", 0, 0, 0], ["Pt", "2h", 0.5, 0.5, 0.2552], ["Cu", "1b", 0, 0, 0.5]]}}, "values": {"formation_energy_eV_per_atom": -0.269, "energy_above_hull_meV_per_atom": 1, "cohesive_energy_eV_per_atom": 6.07, "band_gap_eV": 0.0, "states_at_fermi_level_per_eV_per_atom": 0.46, "unenhanced_sommerfeld_coefficient_mJ_per_K2_per_mol_of_atoms": 1.09, "density_g_per_cm3": 18.42, "volume_Å3_per_atom": 14.37, "magnetic_order": "none", "formation_energy_with_spin_orbit_eV_per_atom": -0.25, "band_gap_with_spin_orbit_eV": 0.0, "states_at_fermi_level_with_spin_orbit_per_eV_per_atom": 0.45, "dimensions_of_bonding": 3, "is_polar": false, "nearest_neighbours_Å": {"Pt–Cu": 2.67, "W–Pt": 2.74}, "neighbours": {"W": "8 Pt at 2.74 Å and 4 W at 2.78 Å [cuboctahedron]", "Pt": "4 Cu at 2.67 Å, 4 W at 2.74 Å and 4 Pt at 2.78 Å [cuboctahedron]", "Cu": "8 Pt at 2.67 Å and 4 Cu at 2.78 Å [cuboctahedron]"}, "shortest_distances_of_other_pairs_Å": {"W–Cu": 3.73}, "lowest_mixture_of_other_formulas": [{"formula": "WPt2", "space_group": "Immm", "share_of_atoms": 0.625, "formation_energy_eV_per_atom": -0.348, "structure_is_from": "the Materials Project"}, {"formula": "PtCu3", "space_group": "Pm-3m", "share_of_atoms": 0.333, "formation_energy_eV_per_atom": -0.158, "structure_is_from": "the Materials Project"}, {"formula": "W", "share_of_atoms": 0.042}], "energy_above_that_mixture_meV_per_atom": 1}, "notes_on_the_results": {"notes": ["No lower state came from starting with parallel or opposed spins."]}, "run_times": {"relaxation_and_ground_state": ["The learned potential PET-MAD, first guess at the structure, which DFT may not use (4 atoms): 10 s on 4 vCPUs (AMD EPYC).", "Our DFT code, r²SCAN single point, 11 runs: from 6 s (4 atoms, 648 k-points, light settings) to 23 s (8 atoms, 400 k-points, spin-polarised, light settings) on 4 vCPUs (AMD EPYC), summing to 2.1 min.", "Our DFT code, r²SCAN relaxation (4 atoms, 845 k-points, 5 steps): 14 s on 4 vCPUs (AMD EPYC).", "Our DFT code, r²SCAN relaxation (4 atoms, 3,468 k-points, 6 steps): 12 s on 16 vCPUs (AMD EPYC).", "Our DFT code, r²SCAN single point with band energies (4 atoms, 768 k-points, bands at 333 k-points): 11 s on 4 vCPUs (AMD EPYC).", "Our DFT code, r²SCAN single point with density of states (4 atoms, 3,200 k-points): 19 s on 4 vCPUs (AMD EPYC).", "Our DFT code, r²SCAN+SOC single point with density of states (4 atoms, 3,200 k-points): 19 s on 16 vCPUs (AMD EPYC).", "Together these used 20 vCPU-minutes."]}}